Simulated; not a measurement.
{"formula": "C11H14Ag2I3NS2", "space_group": "P-1", "property": "refractive index and optical absorption", "method": {"name": "r²SCAN+rVV10 by independent particles, moved to HSE06's gap, without excitons, local fields, phonons or spin–orbit coupling", "program": "dft", "known_error": "In our tests on 54 crystals with direct gaps over 1.2 eV, it missed the refractive index measured below the gap by 3% on average, while Abbe numbers were about a quarter too high, and absorption near the edge was often only half the measured."}, "notes": ["Local fields would lower the index and the absorption most for light polarised perpendicular to its chains. If p, d or f levels of I form a band edge, spin–orbit coupling mixes them, which can brighten a weak or forbidden transition, though not one that parity forbids, and can shrink the spread between polarisations.", "The onsets share the error of HSE06's gap. In our tests on 80 compounds of Cu or Ag, HSE06 missed the measured gap by 0.35 eV on average, and was usually too narrow.", "Coordinates of k are in the reciprocal axes of the conventional cell.", "The remaining notes are on the crystal's structure and ground state.", "r²SCAN+rVV10 puts Cu's and Ag's filled d levels too high, so such a compound's gap is typically 0.6 to 1.1 eV too narrow, and can close.", "With spin–orbit coupling a gap in r²SCAN+rVV10 is usually too narrow, so it needn't be nearer the real one than the gap without."], "caution": "Some of these results are doubtful; see the notes after them.", "structure": {"cell": {"a": 8.026, "b": 9.475, "c": 12.316, "alpha": 104.21, "beta": 99.93, "gamma": 91.82}, "sites": [["Ag", "2i", 0.0912, 0.4582, 0.0978], ["Ag", "2i", 0.2743, 0.5251, 0.918], ["C", "2i", 0.143, 0.1765, 0.477], ["C", "2i", 0.1564, 0.0562, 0.3876], ["C", "2i", 0.2095, 0.1793, 0.5894], ["C", "2i", 0.2381, 0.9357, 0.4075], ["C", "2i", 0.2534, 0.5877, 0.4557], ["C", "2i", 0.267, 0.0324, 0.0836], ["C", "2i", 0.2906, 0.0583, 0.6098], ["C", "2i", 0.3059, 0.9386, 0.52], ["C", "2i", 0.4091, 0.1525, 0.1136], ["C", "2i", 0.413, 0.6896, 0.4813], ["C", "2i", 0.4438, 0.8624, 0.6719], ["N", "2i", 0.3933, 0.8305, 0.5584], ["H", "2i", 0.0789, 0.2688, 0.4576], ["H", "2i", 0.101, 0.0566, 0.301], ["H", "2i", 0.1447, 0.6354, 0.416], ["H", "2i", 0.1489, 0.077, 0.1032], ["H", "2i", 0.1982, 0.2716, 0.6591], ["H", "2i", 0.246, 0.8424, 0.3375], ["H", "2i", 0.2252, 0.5638, 0.5333], ["H", "2i", 0.2449, 0.9815, -0.008], ["H", "2i", 0.269, 0.4859, 0.395], ["H", "2i", 0.2951, 0.9465, 0.1275], ["H", "2i", 0.3764, 0.2377, 0.0694], ["H", "2i", 0.4431, 0.7119, 0.4038], ["H", "2i", 0.4762, 0.3554, 0.4788], ["H", "2i", 0.4691, 0.8843, 0.906], ["S", "2i", 0.3851, 0.0289, 0.7397], ["S", "2i", 0.4491, 0.2558, 0.2625], ["I", "2i", 0.0661, 0.2502, 0.8775], ["I", "2i", 0.0922, 0.6867, 0.781], ["I", "2i", 0.4262, 0.5934, 0.1589]], "relaxed_in": "r²SCAN+rVV10", "starting_structure": "a measured one from the Crystallography Open Database"}, "values": {"refractive_index_at_long_wavelengths": 1.99, "electronic_permittivity": 3.94, "refractive_index_at_589_nm": 2.07, "refractive_index_at_589_nm_by_polarisation": {"at 30° from a": 1.9, "at 44° from c": 2.08, "at 42° from b": 2.22}, "birefringence_at_long_wavelengths": 0.262, "birefringence_at_589_nm": 0.323, "abbe_number": 14, "onset_of_direct_absorption_at_1_per_μm_eV": 3.09, "onset_above_band_gap_eV": 0.12, "onset_of_direct_absorption_at_10_per_μm_eV": 3.88, "direct_absorption_at_589_nm_per_μm": 0, "efficiency_of_an_ideal_solar_cell_0.5_μm_thick_by_direct_absorption_percent": 3.6}, "ground_state": {"method": "r²SCAN+rVV10", "program": "dft", "energy_above_hull_meV_per_atom": 116, "magnetic_order": "none"}, "notes_on_the_results": {"notes": ["Every transition is moved up by 0.71 eV, which makes the least direct gap 2.99 eV, as in HSE06. The band gap in HSE06 is 2.97 eV, and without phonons nothing is absorbed between the two.", "The transition across r²SCAN+rVV10's least direct gap, at the zone-boundary point k = (0, 0.5, 0), is forbidden or nearly so: its Kane energy 2|p|²/m is under 0.01 eV. The first transition at that point whose mean Kane energy is 1 eV or more lies 0.98 eV higher.", "Some polarisation reaches 1 per μm at 3.01 eV, and at 3.16 eV all of them do, a spread of 0.15 eV. The first polarisation lies at 46° from a and the last at 42° from b, 89° apart.", "Up to 10 eV, the mean ε₂, smoothed by 0.1 eV, has peaks of 3.7 at 4.3 eV, 3.7 at 5.8 eV, 3.6 at 6.2 eV and 4.0 at 8.0 eV.", "Sunlight (AM1.5G) offers 2.0 mA/cm² above the band gap of 2.97 eV, of which a film 500 nm thick on a mirror, with no reflection at its front, absorbs 1.5. With only the radiative loss of a perfect absorber with that gap, a film's efficiency would be 3.6%.", "Spin–orbit coupling, which is left out, narrows the least direct gap by 0.19 eV, and may move the onsets by as much.", "The remaining notes are on the crystal's structure and ground state.", "The ground state's band edges weren't searched for again with spin–orbit coupling, so its gap with that may be too wide."]}, "run_times": {"this_property": ["HSE06 single point with band energies (66 atoms, 8 k-points, bands at 6 k-points): 46 s on 32 vCPUs (AMD EPYC).", "r²SCAN+rVV10 single point with independent-particle optics (66 atoms, 24 k-points, 12-point k-mesh for the optics, 356 bands, k·p interpolation between the k-points): 53 s on 16 vCPUs (AMD EPYC).", "r²SCAN+rVV10 single point with independent-particle optics (66 atoms, 24 k-points, 1 k-point for the optics, 92 empty bands): 56 s on 16 vCPUs (AMD EPYC).", "Together these used 54 vCPU-minutes."]}}